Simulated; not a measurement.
{"formula": "LiTiF5", "space_group": "C2/c", "property": "point defect", "of": {"defect": "Ga on Ti's site"}, "method": {"name": "HSE06 supercell at one k-point, with the atoms held where r²SCAN left them after a search in PBEsol, and corrected for its size", "program": "VASP 6.6.1, with our DFT code for the band gap and the permittivities, and pydefect 0.10.1 for the correction", "known_error": "Only two deep acceptors' levels were checked, which were 0.06 and 0.13 eV deeper than measured; it binds localised holes less deeply than our study in r²SCAN, by up to 2 eV in the widest gaps."}, "notes": ["Charges from +1 to −1 were calculated, in a supercell of 70 atoms whose images lie 10.1 Å apart. There, at one mean-value k-point, away from Γ, VASP relaxed ten defect structures with PBEsol, and then, with r²SCAN, the best at each charge that the defect held. A relaxation stops, often at its first step in the second functional, once it is predicted to gain under 4 meV more in the first or 8 meV in the second, and that gain is counted. One that runs out of steps may have up to 50 meV left. The size correction (after Kumagai and Oba) uses a static permittivity of 5 to 26 by axis.", "No charge more negative than −1 was calculated, so any level at which this Ga takes electrons into its own s shell is missing. This Ga has no valence electron left to give once the defect's charge is −1, so at +1 the further holes are on the host's atoms. Only the nearest neighbours are listed, so longer bonds may be left out.", "The remaining notes are on the crystal's structure and ground state.", "The gap of a halide in r²SCAN is typically 25 to 35% too narrow, by our tests."], "caution": "Some of these results are doubtful; see the notes after them.", "values": {"host_band_gap_eV": 6.38, "stable_charges": [1, 0, -1], "further_charges_may_be_stable": true, "transition_levels": [{"charges": "+1/0", "above_valence_band_eV": 1.35, "below_conduction_band_eV": 5.02}, {"charges": "0/-1", "above_valence_band_eV": 1.7, "below_conduction_band_eV": 4.67}]}, "structure": {"cell": {"a": 8.129, "b": 6.733, "c": 7.559, "beta": 118.66}, "sites": [["Li", "4e", 0, 0.4414, 0.25], ["Ti", "4a", 0, 0, 0], ["F", "4e", 0, 0.9296, 0.25], ["F", "8f", 0.0299, 0.2632, 0.4564], ["F", "8f", 0.2445, 0.4653, 0.861]], "relaxed_in": "r²SCAN", "starting_structure": "a calculated one from the Alexandria database"}, "ground_state": {"method": "r²SCAN", "program": "our DFT code", "energy_above_hull_meV_per_atom": 12, "magnetic_order": "none"}, "notes_on_the_results": {"notes": ["VASP then ran HSE06 on three of the defect's structures and on the perfect cell, with the atoms held. Those are the states that were stable in r²SCAN or might become so, and the hybrid hasn't tested any other charge. The valence-band top is the perfect cell's highest level, moved by r²SCAN's step from its k-point to the true top, and the gap of 6.4 eV is HSE06's by our DFT code.", "As the Fermi level rises through the gap, the defect's charge goes from +1 to 0, then −1. (+1/0) lies 1.35 eV above the valence-band top and 5.02 eV below the conduction-band bottom. (0/−1) lies 1.70 eV above the valence-band top and 4.67 eV below the conduction-band bottom.", "Counting from the valence-band top, the study from r²SCAN's energies, in the same gap, has (0/−1) at 3.25 eV. That study's energy at a charge of 0 isn't plain r²SCAN's, whose self-interaction tends to spread a carrier. The trapped hole's energy is taken from its orbital, as calculated in the same structure without that carrier.", "At a charge of −1, it has 6 F at 1.84 to 2.02 Å, where Ti had 6 F at 1.84 to 1.95 Å. At a charge of 0, with one unpaired electron and 97% of the atoms' spin on two F, it has 6 F at 1.80 to 1.98 Å, where Ti had 6 F at 1.84 to 1.95 Å, and lies 0.3 Å off the site. At a charge of +1, it has 4 F at 1.74 to 1.85 Å, where Ti had 6 F at 1.84 to 1.95 Å (of which 2 F are now 2.92 Å away), and lies 0.8 Å off the site, and one F atom has moved 1.6 Å off its site, and two F have formed a bond of 1.43 Å.", "At a charge of +1, HSE06 leaves a force of 1.3 eV/Å, net of any in the perfect cell, on an atom, so that state might gain up to some tenths of an eV by relaxing. With self-interaction taken out, the study in r²SCAN traps a hole 3.25 eV from the valence-band top, at a charge of 0. Methods can differ by half an eV or more on such a carrier, even on one structure.", "No starting structure put a second hole into the first one's distortion, so a state with two may lie lower than any here, which would deepen its level or add one.", "In the study in r²SCAN, the last hole at a charge of +1 is bound hardly more deeply, if at all, than one that traps itself in the perfect crystal, which gains 2.10 eV with its self-interaction avoided. So it may belong or pass to the host, and that charge may not be stable. HSE06 often makes so wide a gap too narrow, by a few tenths of an eV or, in the widest, by over 2 eV, so levels may lie further from one edge or both than is given, and one just inside the true gap may be missed."]}, "run_times": {"this_property": ["Our DFT code, r²SCAN single point (14 atoms, 63 k-points): 12 s on 4 vCPUs (Intel Xeon).", "Our DFT code, HSE06 single point with band energies (14 atoms, 32 k-points, bands at 1 k-point): 27 s on 16 vCPUs (Intel Xeon).", "Our DFT code, r²SCAN single point with band energies (14 atoms, 128 k-points, bands at 4 k-points): 10 s on 4 vCPUs (Intel Xeon).", "Our DFT code, r²SCAN DFPT Γ-point phonons, permittivity and Born charges with their ground state (14 atoms, 63 k-points, further k-points of its own for the field's response): 40 s on 16 vCPUs (Intel Xeon).", "pydefect, finite-size charge corrections, 19 runs: 2 to 3 s each on 4 vCPUs, summing to 40 s.", "Its runs, timed or not, include those on the perfect crystal, and the semilocal search for the defect's structures."]}}